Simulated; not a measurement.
{"formula": "ZrSe2", "space_group": "P-3m1", "property": "core-level binding energy in X-ray photoemission", "of": {"line": "Zr 3d5/2"}, "method": {"name": "HSE06 without the valence electrons' spin–orbit coupling, with a core electron taken out of one atom in a supercell of 36 atoms, and the valence electrons relaxed (ΔSCF)", "program": "dft", "known_error": "In our tests without moments, this calculation in HSE06 put 15 measured lines of elements past Ti too low by 0.4 to 2.8 eV, so only differences between one element's crystals should be set against measurements."}, "notes": ["The hole leaves the supercell charged. The DFT code adds 0.21 eV for its periodic images, with the electrons' permittivity of 6.5 to 12.8 that it gives in r²SCAN.", "Counted from the valence band's top, an energy tells as much of that top as of the atom's charge, and a spectrum that is counted from the Fermi level would lie higher.", "The energies are the calculation's own, with no measured line to set their scale. In the supercell, the DFT code's search for a lower state of the electrons was off. Satellites, vibrations and surfaces are left out."], "caution": "The crystal's structure or ground state is in some doubt; see the notes after the results.", "values": {"binding_energy_from_the_valence_band_top_eV": 179.45, "counted_from": "the valence band's top"}, "structure": {"cell": {"a": 3.788, "c": 6.183}, "sites": [["Zr", "1a", 0, 0, 0], ["Se", "2d", "1/3", "2/3", 0.2537]], "relaxed_in": "r²SCAN+rVV10", "starting_structure": "a calculated one from the Materials Project"}, "ground_state": {"method": "r²SCAN+rVV10", "program": "dft", "energy_above_hull_meV_per_atom": 0, "magnetic_order": "none"}, "notes_on_the_results": {"notes": ["The same calculation in plain r²SCAN gives 180.84 eV. Part of that difference is the core's own, and alike in all of the element's crystals.", "The remaining notes are on the crystal's structure and ground state.", "At its size, the gap in r²SCAN+rVV10 is typically 20 to 40% too narrow, by our tests, and can be under half the real one."]}, "run_times": {"this_property": ["HSE06 single point (3 atoms, 144 k-points): 10 s on 16 vCPUs (AMD EPYC).", "r²SCAN DFPT permittivity and Born charges with their ground state (3 atoms, 450 k-points, 450-point k-mesh for the density and further k-points of its own for the field's response): 23 s on 4 vCPUs (AMD EPYC).", "pydefect, image-charge correction: 3 s on 4 vCPUs (Intel Xeon).", "HSE06 ΔSCF core-level binding energy from a ground state and a spin-polarised core-hole run (36 atoms, 12 k-points): 26 min on 32 vCPUs (AMD EPYC).", "r²SCAN+rVV10 single point (3 atoms, 144 k-points): 7 s on 4 vCPUs (AMD EPYC).", "r²SCAN single point (3 atoms, 144 k-points): 5 s on 4 vCPUs (AMD EPYC).", "r²SCAN ΔSCF core-level binding energy from a ground state and a spin-polarised core-hole run (36 atoms, 12 k-points): 50 s on 16 vCPUs (AMD EPYC).", "Together these used 14 vCPU-hours."]}}